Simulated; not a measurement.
{"formula": "Cs2KInCl6", "space_group": "Fm-3m", "property": "refractive index and optical absorption", "method": {"name": "r²SCAN+rVV10 by independent particles, moved to HSE06's gap, without excitons, local fields, phonons or spin–orbit coupling", "program": "dft", "known_error": "In our tests on 54 crystals with direct gaps over 1.2 eV, it missed the refractive index measured below the gap by 3% on average, while Abbe numbers were about a quarter too high, and absorption near the edge was often only half the measured."}, "notes": ["The onsets rest on HSE06's gap, which is too narrow in such halides, and leave out excitons, which lower a real edge and so take back part of that error. In our tests on five, that gap lay from 1.5 eV under the measured edge of absorption to 0.3 above it.", "The remaining notes are on the crystal's structure and ground state.", "The gap of a halide in r²SCAN+rVV10 is typically 25 to 35% too narrow, by our tests."], "structure": {"cell": {"a": 10.859}, "sites": [["Cs", "8c", 0.25, 0.25, 0.25], ["K", "4a", 0, 0, 0], ["In", "4b", 0.5, 0.5, 0.5], ["Cl", "24e", 0.2688, 0, 0]], "relaxed_in": "r²SCAN+rVV10", "starting_structure": "a calculated one from the Materials Project"}, "values": {"refractive_index_at_long_wavelengths": 1.66, "electronic_permittivity": 2.76, "refractive_index_at_589_nm": 1.68, "abbe_number": 44, "onset_of_direct_absorption_at_1_per_μm_eV": 5.54, "onset_above_band_gap_eV": 0.36, "onset_of_direct_absorption_at_10_per_μm_eV": 6.04, "direct_absorption_at_589_nm_per_μm": 0, "efficiency_of_an_ideal_solar_cell_0.5_μm_thick_by_direct_absorption_percent": 0.0}, "ground_state": {"method": "r²SCAN+rVV10", "program": "dft", "energy_above_hull_meV_per_atom": 0, "magnetic_order": "none"}, "notes_on_the_results": {"notes": ["Every transition is moved up by 0.82 eV, which makes the least direct gap 5.18 eV, as in HSE06. That is also its band gap.", "The transition across r²SCAN+rVV10's least direct gap, at Γ, is forbidden or nearly so: its Kane energy 2|p|²/m is under 0.01 eV. The first transition at that point whose mean Kane energy is 1 eV or more lies 0.35 eV higher.", "Direct absorption that is under 1 per μm, but can still matter in a thick piece, begins at the least direct gap of 5.18 eV.", "Up to 12 eV, the mean ε₂, smoothed by 0.1 eV, has peaks of 1.3 at 6.3 eV, 4.3 at 8.1 eV, 4.4 at 9.0 eV and 3.5 at 10.8 eV."]}, "run_times": {"this_property": ["HSE06 single point with band energies (10 atoms, 16 k-points, bands at 2 k-points): 15 s on 16 vCPUs (Intel Xeon).", "r²SCAN+rVV10 single point with independent-particle optics (10 atoms, 4×4×4 k-mesh, 97 bands, k·p interpolation between the k-points): 40 s on 4 vCPUs (Intel Xeon).", "r²SCAN+rVV10 single point with independent-particle optics (10 atoms, 4×4×4 k-mesh, 1 k-point for the optics, 27 empty bands): 22 s on 4 vCPUs (Intel Xeon).", "Together these used 8.1 vCPU-minutes."]}}